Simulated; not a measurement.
{"formula": "CoZn7", "space_group": "Fm-3m", "property": "plasma frequency and Fermi velocity", "method": {"name": "r²SCAN", "program": "The DFT code and BoltzTraP2 26.3.1", "known_error": "In our tests on 28 metals, its plasma frequencies missed the measured ones by 13% in the median and were mostly too high, most of all in the magnets Fe and FeSn, at 1.7 and 2.6 times the measured."}, "notes": ["BoltzTraP2 interpolated the bands from 73 irreducible k-points. The sums over the Fermi surface are at 300 K, without spin–orbit coupling. The plasma frequency is Drude's, unscreened. All electrons are taken to have one mean free path λ, which isn't calculated. Correlations that make electrons heavier are left out.", "These are the figures of the magnetic order that is given, and can change much with that order.", "The remaining notes are on the crystal's structure and ground state.", "r²SCAN puts the magnetic metals Cr, Fe and Co too low in energy beside many of their compounds, so one that has been made can seem unstable, most of all where that element is among its competing phases.", "r²SCAN can give a metal moments that are too large, or that the real one lacks, and can choose the wrong order."], "structure": {"cell": {"a": 7.517}, "sites": [["Co", "4a", 0, 0, 0], ["Zn", "4b", 0.5, 0.5, 0.5], ["Zn", "24d", 0, 0.25, 0.25]], "relaxed_in": "r²SCAN", "starting_structure": "a calculated one from the Alexandria database"}, "values": {"plasma_frequency_eV": 6.07, "rms_fermi_velocity_1e5_m_per_s": 6.9, "resistivity_times_mean_free_path_1e-16_ohm_m2": 11.4, "spin_polarisation_of_current_percent": 48}, "ground_state": {"method": "r²SCAN", "program": "dft", "energy_above_hull_meV_per_atom": 74, "magnetic_order": "ferromagnetic"}, "notes_on_the_results": {"notes": ["The mean plasma frequency is 5.21 eV for the majority spin and 3.10 eV for the minority spin, which add in squares. In these sums the two spins have 0.10 and 0.29 states per eV and atom, with root-mean-square velocities of 11.7 and 4.10 × 10⁵ m/s. With one relaxation time, the current's spin polarisation is 48%, in favour of the majority spin."]}, "run_times": {"this_property": ["r²SCAN single point with band energies, 2 runs (8 atoms, 1,024 k-points, spin-polarised): 19 s (bands at 35 k-points) and 24 s (bands at 73 k-points) on 4 vCPUs (AMD EPYC).", "r²SCAN single point with band energies (8 atoms, 1,024 k-points, bands at 320 k-points, spin-polarised): 19 s on 16 vCPUs (AMD EPYC).", "BoltzTraP2, band interpolation and Boltzmann transport, 2 runs (8 atoms, 11 bands): 19 s (35 irreducible k-points) and 20 s (73 irreducible k-points) on 4 vCPUs (AMD EPYC).", "Together these used 11 vCPU-minutes."]}}